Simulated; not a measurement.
{"material": "amorphous SiO₂/largely crystalline HfO₂ with an oxide layer of 75% Sr and 25% Mo", "family": "dipole layers between amorphous silica and largely crystalline hafnia", "design": {"dopant": "Sr", "codopant": "Mo", "share": 25}, "added_cations_1e14_per_cm2": {"Mo": 1.81, "Sr": 5.44}, "method": "Learned potentials made this structure. NEP89 quenched the two films, and PET-MAD relaxed them, and then, with every mass set to 25 u, melted the middle of the stack at 5000 K, held it at 3200 K for 4.5 ps, cooled it to 1400 K in 9 ps and then to 100 K, and relaxed it. r²SCAN at 500 eV (PAW, Γ point, dipole correction) then relaxed it for up to 12 steps, towards 0.12 eV/Å. Atoms tagged 0 stayed where the potentials put them, and those tagged 2 moved as one body. The undoped stacks' and crystalline oxides' values were calculated beforehand in the DFT code, with the same PAW files. A threshold shift is the vacuum step of a blank, which is the same stack with a layer of HfO₂, less this stack's.", "check_against_measurements": "This method missed its check: for six elements, differences between mean shifts were 0.32 V off, where 0.25 was allowed and predicting no change gives 0.44. That supports a large change's direction, and not its size. The other quantities are unchecked. No measured shift was compared for Mo. Measured with Sr alone, in other stacks: the most negative of five caps of unknown dose (Kirsch et al., Applied Physics Letters, 2008), whose shifts were 0.25 to 0.6 V in size (Sivasubramani et al., VLSI Symposium 2007).", "limits": "There is no silicon channel, gate metal or fixed charge, and the layer was put at the interface by hand. The potentials have no explicit long-range electrostatics. PET-MAD's energies favour large dipoles more than r²SCAN's do, so it probably exaggerates differences between layers. The slab's free faces can set its gap. The melt's height is fixed by an assumed volume for each oxide, which the added thickness mostly repeats.", "note": "This is one small glass. Its step scatters from glass to glass by 0.6 to 1.2 V, depending on the layer, so only the mean of many is a prediction. A state's shares are as the DFT code divides it among the atoms, and another division would give other shares.", "zero_of_the_shifts": "The blank only adds HfO₂ to HfO₂, which should shift nothing, yet its vacuum step lies 0.26 ± 0.05 V from that of the stack with no layer, for an unknown cause. So the zero of these shifts is unsure by about that much, and those from the blank were mostly more negative than the measured ones.", "threshold_shift_of_all_cells_V": {"mean": -0.851, "standard_error": 0.081, "cells": 127, "mean_from_the_stack_with_no_layer": -0.588}, "r2SCAN": {"vacuum_step_hafnia_less_silica_eV": 1.5, "slab_gap_eV": 2.181, "highest_filled_state_shares": {"O": 0.96, "Si": 0.0, "Hf": 0.04, "Sr": 0.0, "Mo": 0.0}, "lowest_empty_state_shares": {"O": 0.38, "Si": 0.0, "Hf": 0.03, "Sr": 0.02, "Mo": 0.58}, "threshold_shift_V": -3.085, "largest_force_left_eV_per_angstrom": 0.059, "dopants": {"Mo": {"effective_coordination_number": 4.16, "oxygen_bond_angstrom": 1.793, "share_of_its_oxygens_on_Si": 0.0, "share_of_its_oxygens_on_Hf": 0.44}, "Sr": {"effective_coordination_number": 5.51, "oxygen_bond_angstrom": 2.505, "share_of_its_oxygens_on_Si": 0.36, "share_of_its_oxygens_on_Hf": 0.48}}, "Si_O_Si_bridges": 46, "oxygens_on_one_Si": 4, "O_O_bonds": 0}, "structure_from_the_learned_potentials": {"cell_angstrom": [10.5, 10.5, 30.0], "elements": "O O Si O O O O Si O O O Si O O O Si O Si Si O O O O O O O Si O Si Si O O O Si O O Si O Si O Si O O O O Si O O Si O Si O O O O Si O O Si O O Si Si O O Si Si O Si Si O O O Hf O Hf O Hf Hf Hf Hf Hf O O O O O Hf O O O O O O O Hf O Hf O Hf O Hf O O Hf O Hf O Hf O O O Hf O O O O Hf O O O O O Hf O Hf Hf O O O Hf O Hf O O O O Hf O Hf O O O O Sr Mo O Sr O O Sr Mo O Sr O O O Sr Sr O O O O O", "tags": "01110110011110011111010011011001010100000110011000001100011110110000110111122212122222121112121122212221112212111122212212121121121111112222212111111111111111111111", "positions_angstrom": [[8.967, 6.445, 8.49], [8.338, 9.222, 15.31], [1.039, 4.282, 13.943], [4.932, 6.693, 10.11], [9.405, 0.626, 8.376], [8.135, 5.506, 12.668], [9.302, 4.74, 10.59], [9.169, 3.607, 6.621], [5.308, 5.463, 5.662], [8.226, 2.788, 12.061], [7.74, 8.07, 13.119], [7.422, 6.864, 12.09], [3.872, 4.961, 11.946], [7.286, 8.563, 8.254], [1.901, 3.538, 7.903], [0.539, 10.47, 12.498], [9.936, 9.376, 13.052], [2.054, 4.38, 9.255], [9.536, 10.469, 9.851], [2.785, 9.416, 9.95], [4.008, 9.13, 7.743], [3.672, 4.628, 9.328], [6.119, 5.39, 8.095], [0.86, 5.498, 9.163], [6.122, 1.576, 11.44], [7.765, 0.336, 13.19], [3.455, 10.267, 8.738], [8.205, 0.441, 10.625], [3.151, 9.158, 11.492], [6.698, 5.622, 6.543], [3.082, 10.198, 5.581], [0.219, 0.357, 10.922], [2.336, 0.606, 7.914], [8.441, 9.427, 13.737], [7.866, 4.524, 6.196], [4.335, 10.258, 11.778], [9.377, 0.523, 6.749], [7.292, 7.122, 6.187], [1.704, 3.716, 6.3], [3.676, 7.601, 5.447], [1.979, 0.696, 6.32], [1.889, 9.505, 12.424], [5.863, 6.569, 12.479], [3.804, 6.419, 7.627], [4.608, 0.813, 9.261], [2.934, 3.63, 11.874], [3.73, 2.248, 11.51], [8.884, 2.026, 6.297], [8.414, 7.812, 9.164], [9.402, 3.874, 8.206], [4.685, 5.792, 8.818], [0.396, 0.261, 6.172], [1.799, 3.715, 10.717], [1.582, 5.721, 13.692], [2.661, 4.949, 5.737], [9.754, 5.168, 9.111], [0.123, 4.007, 5.939], [10.259, 3.939, 12.996], [7.645, 1.295, 11.871], [3.123, 8.949, 17.956], [7.724, 7.294, 10.578], [7.172, 8.71, 6.62], [9.0, 4.22, 12.083], [2.323, 3.319, 13.348], [8.358, 9.813, 6.251], [4.127, 9.036, 6.126], [3.829, 6.07, 6.044], [2.122, 2.226, 5.744], [4.492, 6.415, 11.651], [4.711, 1.113, 10.898], [5.762, 9.239, 5.954], [9.572, 8.856, 9.594], [2.338, 2.862, 18.835], [9.83, 4.919, 16.803], [8.91, 1.699, 17.608], [3.847, 9.452, 23.018], [0.346, 5.57, 24.498], [2.094, 1.615, 24.121], [3.506, 1.215, 18.209], [7.342, 4.208, 23.028], [5.523, 3.303, 19.828], [2.095, 6.867, 24.126], [9.085, 5.618, 22.546], [7.347, 8.015, 24.553], [9.083, 0.367, 22.535], [0.345, 8.013, 24.549], [3.547, 9.289, 15.066], [0.345, 4.204, 23.023], [10.318, 1.725, 20.237], [0.664, 7.846, 18.738], [5.165, 10.498, 18.426], [5.598, 8.337, 22.737], [6.226, 1.881, 15.695], [2.094, 5.617, 22.543], [1.04, 5.355, 17.816], [9.015, 8.588, 20.319], [7.342, 2.762, 24.551], [7.344, 9.454, 23.018], [9.091, 3.091, 22.734], [7.621, 5.649, 19.328], [9.094, 8.337, 22.734], [0.344, 9.452, 23.02], [7.339, 0.32, 24.492], [0.801, 4.139, 20.851], [9.956, 8.122, 17.177], [7.337, 9.566, 20.903], [9.09, 1.617, 24.12], [5.593, 3.091, 22.737], [0.727, 5.76, 19.703], [5.596, 5.619, 22.544], [2.723, 6.801, 20.032], [6.623, 7.088, 20.266], [8.731, 2.488, 19.364], [2.096, 0.356, 19.438], [3.846, 0.318, 24.491], [2.096, 3.088, 22.732], [0.345, 2.761, 24.544], [5.596, 0.084, 20.381], [5.592, 0.368, 22.533], [3.845, 8.012, 24.548], [7.266, 4.149, 20.754], [2.095, 8.338, 22.734], [5.369, 5.339, 19.004], [5.596, 6.866, 24.131], [4.275, 1.706, 20.316], [2.132, 8.859, 19.875], [5.593, 1.613, 24.121], [9.47, 4.37, 18.834], [5.41, 4.643, 15.826], [0.337, 0.32, 24.491], [4.725, 6.323, 20.589], [6.907, 1.642, 19.909], [1.67, 2.189, 20.541], [3.21, 6.768, 16.14], [8.33, 6.354, 17.515], [9.356, 6.621, 20.123], [7.342, 5.571, 24.508], [9.094, 6.868, 24.13], [3.842, 2.76, 24.55], [3.845, 4.204, 23.025], [2.092, 0.365, 22.538], [0.654, 3.827, 15.475], [3.845, 5.57, 24.5], [4.109, 4.388, 20.937], [1.346, 7.845, 14.392], [6.452, 3.412, 16.525], [3.986, 9.227, 20.835], [7.182, 10.461, 17.116], [7.114, 3.733, 18.267], [5.688, 8.146, 16.584], [0.35, 1.205, 16.154], [3.926, 8.314, 16.5], [4.904, 2.819, 17.852], [3.36, 1.086, 14.177], [8.051, 4.096, 15.873], [10.038, 6.611, 15.737], [2.793, 1.49, 16.394], [3.061, 4.362, 17.0], [7.216, 6.606, 15.367], [8.718, 9.12, 18.436], [0.348, 9.192, 20.906], [0.555, 9.316, 16.198], [0.861, 1.03, 13.611], [3.508, 7.663, 11.983]]}, "structure_after_r2SCAN": {"cell_angstrom": [10.5, 10.5, 30.0], "elements": "O O Si O O O O Si O O O Si O O O Si O Si Si O O O O O O O Si O Si Si O O O Si O O Si O Si O Si O O O O Si O O Si O Si O O O O Si O O Si O O Si Si O O Si Si O Si Si O O O Hf O Hf O Hf Hf Hf Hf Hf O O O O O Hf O O O O O O O Hf O Hf O Hf O Hf O O Hf O Hf O Hf O O O Hf O O O O Hf O O O O O Hf O Hf Hf O O O Hf O Hf O O O O Hf O Hf O O O O Sr Mo O Sr O O Sr Mo O Sr O O O Sr Sr O O O O O", "tags": "01110110011110011111010011011001010100000110011000001100011110110000110111122212122222121112121122212221112212111122212212121121121111112222212111111111111111111111", "positions_angstrom": [[8.967, 6.445, 8.49], [8.307, 9.378, 15.242], [1.032, 4.531, 13.85], [4.908, 6.737, 10.077], [9.405, 0.626, 8.376], [8.11, 5.571, 12.626], [9.299, 4.767, 10.579], [9.169, 3.607, 6.621], [5.308, 5.463, 5.662], [8.231, 2.851, 12.029], [7.808, 8.181, 13.045], [7.43, 6.948, 12.086], [3.917, 5.044, 11.898], [7.286, 8.563, 8.254], [1.901, 3.538, 7.903], [0.563, 10.633, 12.441], [9.925, 9.586, 12.986], [2.058, 4.39, 9.252], [9.543, 10.482, 9.853], [2.795, 9.429, 9.948], [4.008, 9.13, 7.743], [3.684, 4.615, 9.3], [6.119, 5.39, 8.095], [0.86, 5.498, 9.163], [6.139, 1.681, 11.322], [7.679, 0.435, 13.15], [3.455, 10.267, 8.738], [8.22, 0.469, 10.625], [3.154, 9.25, 11.507], [6.698, 5.622, 6.543], [3.082, 10.198, 5.581], [0.26, 0.431, 10.833], [2.336, 0.606, 7.914], [8.445, 9.568, 13.682], [7.866, 4.524, 6.196], [4.347, 10.344, 11.762], [9.377, 0.523, 6.749], [7.292, 7.122, 6.187], [1.704, 3.716, 6.3], [3.676, 7.601, 5.447], [1.979, 0.696, 6.32], [1.886, 9.632, 12.395], [5.863, 6.714, 12.46], [3.804, 6.419, 7.627], [4.608, 0.813, 9.261], [2.951, 3.735, 11.866], [3.749, 2.34, 11.52], [8.884, 2.026, 6.297], [8.414, 7.812, 9.164], [9.402, 3.874, 8.206], [4.685, 5.792, 8.818], [0.396, 0.261, 6.172], [1.811, 3.744, 10.711], [1.5, 5.958, 13.422], [2.661, 4.949, 5.737], [9.754, 5.168, 9.111], [0.123, 4.007, 5.939], [10.244, 4.028, 12.995], [7.632, 1.373, 11.827], [3.228, 9.511, 17.805], [7.699, 7.314, 10.548], [7.172, 8.71, 6.62], [8.984, 4.288, 12.085], [2.34, 3.546, 13.346], [8.358, 9.813, 6.251], [4.127, 9.036, 6.126], [3.829, 6.07, 6.044], [2.122, 2.226, 5.744], [4.5, 6.516, 11.641], [4.71, 1.188, 10.882], [5.762, 9.239, 5.954], [9.568, 8.865, 9.587], [2.297, 3.368, 18.609], [9.91, 5.293, 16.753], [8.899, 1.984, 17.528], [3.81, 10.065, 22.819], [0.309, 6.183, 24.299], [2.058, 2.228, 23.922], [3.531, 1.742, 18.055], [7.306, 4.821, 22.829], [5.516, 3.89, 19.662], [2.059, 7.48, 23.927], [9.049, 6.231, 22.347], [7.311, 8.628, 24.353], [9.046, 0.98, 22.336], [0.308, 8.626, 24.349], [3.606, 9.588, 14.901], [0.308, 4.817, 22.824], [10.366, 2.215, 20.121], [0.97, 8.33, 18.512], [5.218, 11.092, 18.263], [5.561, 8.95, 22.538], [6.256, 2.269, 15.64], [2.057, 6.23, 22.343], [1.098, 5.771, 17.792], [8.853, 8.924, 20.244], [7.306, 3.376, 24.351], [7.308, 10.066, 22.819], [9.055, 3.704, 22.535], [7.85, 6.061, 19.243], [9.057, 8.95, 22.535], [0.307, 10.066, 22.82], [7.303, 0.934, 24.293], [0.822, 4.688, 20.648], [10.075, 8.478, 17.12], [7.289, 10.163, 20.694], [9.054, 2.23, 23.921], [5.556, 3.704, 22.537], [1.083, 6.38, 19.646], [5.56, 6.232, 22.345], [2.952, 7.434, 19.927], [7.076, 7.634, 20.246], [8.736, 2.845, 19.245], [2.076, 0.887, 19.22], [3.81, 0.931, 24.292], [2.06, 3.701, 22.532], [0.308, 3.374, 24.344], [5.578, 0.694, 20.237], [5.555, 0.981, 22.333], [3.809, 8.625, 24.349], [7.253, 4.688, 20.633], [2.058, 8.951, 22.535], [5.625, 6.017, 18.885], [5.56, 7.48, 23.932], [4.206, 2.317, 20.137], [2.11, 9.47, 19.783], [5.556, 2.226, 23.922], [9.415, 4.647, 18.632], [5.472, 5.072, 15.651], [0.3, 0.933, 24.292], [4.912, 6.946, 20.435], [6.852, 2.244, 19.847], [1.691, 2.771, 20.367], [3.191, 7.169, 16.118], [8.461, 6.759, 17.392], [9.642, 7.047, 19.858], [7.305, 6.184, 24.309], [9.057, 7.481, 23.931], [3.805, 3.373, 24.351], [3.808, 4.817, 22.826], [2.055, 0.978, 22.339], [0.719, 4.189, 15.414], [3.808, 6.183, 24.301], [4.127, 5.058, 20.701], [1.418, 8.052, 14.379], [6.485, 3.837, 16.405], [3.984, 9.874, 20.673], [7.223, 10.771, 17.004], [7.103, 4.159, 18.133], [5.712, 8.548, 16.552], [0.384, 1.564, 16.146], [3.957, 8.72, 16.416], [4.855, 3.404, 17.703], [3.376, 1.334, 14.119], [8.112, 4.484, 15.777], [10.192, 6.966, 15.668], [2.818, 1.949, 16.228], [3.011, 4.733, 16.713], [7.225, 6.972, 15.398], [8.806, 9.47, 18.335], [0.282, 9.622, 20.705], [0.534, 9.704, 16.015], [0.899, 1.261, 13.467], [3.516, 7.756, 11.978]]}, "run_times": ["melt and quench of 2 cells with the learned potential PET-MAD, 64 runs (164 atoms): 2,013 to 4,847 s each on 4 vCPUs (AMD EPYC, Intel Xeon).", "r²SCAN relaxation, 128 runs (164 atoms): 104 to 1,006 s each on 16 vCPUs (AMD EPYC, Intel Xeon).", "HSE06 single point, 4 runs (164 atoms): 482 to 941 s each on 16 vCPUs (AMD EPYC, Intel Xeon)."]}